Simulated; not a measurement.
{"formula": "Li2AgYBr6", "space_group": "C2", "property": "effective masses", "method": {"name": "r²SCAN+rVV10 without spin–orbit coupling or phonons, as the bare bands' conductivity masses, averaged over each edge's carriers at 300 K", "program": "The DFT code and BoltzTraP2 26.3.1", "known_error": "We have no test on bands as narrow as its holes', whose masses depend strongly on the functional, and whose real carriers often hop as small polarons, while in our tests the electrons' masses of 12 semiconductors were 8% off HSE06's."}, "notes": ["A carrier's mass is the harmonic mean over directions.", "The distance to the next band is the least at one k-point, among the states within 0.1 eV of the edge.", "Coordinates of k are in the reciprocal axes of the conventional cell.", "The remaining notes are on the crystal's structure and ground state.", "r²SCAN+rVV10 puts Cu's and Ag's filled d levels too high, so such a compound's gap is typically 1 to 2 eV too narrow, and can close."], "caution": "Some of these results are doubtful; see the notes after them.", "values": {"electron_mass_mₑ": 2.9, "electron_masses_by_direction_mₑ": {"along [101]": 2.4, "along [10−1]": 3.1, "along b": 3.3}, "electron_density_of_states_mass_mₑ": 5.3, "effective_density_of_conduction_states_at_300_K_per_cm3": 3e+20, "conduction_bottom_at": "zone-boundary point k = (0.5, 0.5, −0.5)", "distance_to_the_next_conduction_band_eV": 0.02, "hole_mass_mₑ": 3.8, "hole_masses_by_direction_mₑ": {"at 13° from [101]": 2.3, "at 13° from [10−1]": 5.6, "along b": 5.6}, "hole_density_of_states_mass_mₑ": 4.7, "effective_density_of_valence_states_at_300_K_per_cm3": 2.5e+20, "valence_top_at": "zone-boundary point k = (0, 1, 0)", "distance_to_the_next_valence_band_eV": 0.01}, "structure": {"cell": {"a": 6.862, "b": 11.894, "c": 6.881, "beta": 109.09}, "sites": [["Li", "2a", 0, 0, 0], ["Li", "2a", 0, 0.3394, 0], ["Ag", "2b", 0, 0.5093, 0.5], ["Y", "2a", 0, 0.6688, 0], ["Br", "4c", 0.2468, 0.4992, 0.2407], ["Br", "4c", 0.237, 0.1681, 0.2364], ["Br", "4c", 0.2474, 0.8376, 0.2369]], "relaxed_in": "r²SCAN+rVV10", "starting_structure": "a calculated one, made by putting other elements into a structure from the Materials Project or the Crystallography Open Database and relaxing it with the learned potential PET-OMat"}, "ground_state": {"method": "r²SCAN+rVV10", "program": "dft", "energy_above_hull_meV_per_atom": 12, "magnetic_order": "none"}, "notes_on_the_results": {"notes": ["HSE06 puts the conduction bottom at Γ, so the electrons' masses may differ from these."]}, "run_times": {"this_property": ["r²SCAN+rVV10 single point with band energies, 5 runs (10 atoms, 36 k-points): from 5 s (bands at 68 k-points) to 48 s (bands at 320 k-points) on 16 vCPUs, summing to 80 s.", "BoltzTraP2, band interpolation and Boltzmann transport (10 atoms, 6 bands, 580 irreducible k-points): 8 s on 4 vCPUs (Intel Xeon).", "Together these used 22 vCPU-minutes."]}}